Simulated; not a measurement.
{"formula": "C8H16N2O8S2", "space_group": "P-1", "property": "electric field gradients and quadrupole couplings", "method": {"name": "r²SCAN+rVV10", "program": "dft", "known_error": "In our tests on 74 crystals, 83 quadrupole couplings of various elements lay typically 10% from the measured ones, and within 25% four times in five, though small ones can be far off."}, "notes": ["The gradients are for atoms at rest. Vzz is the tensor's principal value of largest size. A coupling is the size of eQVzz/h, for the isotope's tabulated quadrupole moment Q (Stone, IAEA, INDC(NDS)-0833, 2021). A site's number counts its element's sites in the structure's order.", "Our tests had no ²H, and no ¹⁴N in a molecule. Where water or a CH₃, NH₃ or NH₄ group turns, a measured coupling is an average, and can be far smaller.", "The remaining notes are on the crystal's structure and ground state.", "In a crystal of molecules, the gap in r²SCAN+rVV10 was typically 35 to 45% narrower than by G₀W₀ in our tests."], "structure": {"cell": {"a": 5.23, "b": 6.452, "c": 10.194, "alpha": 88.34, "beta": 77.26, "gamma": 70.9}, "sites": [["C", "2i", 0.0484, 0.0066, 0.2218], ["C", "2i", 0.069, 0.1951, 0.1321], ["C", "2i", 0.1348, 0.4141, 0.5132], ["C", "2i", 0.3264, 0.8825, 0.2554], ["H", "2i", 0.0062, 0.1141, 0.8297], ["H", "2i", 0.1223, 0.3143, 0.1847], ["H", "2i", 0.1532, 0.7766, 0.6128], ["H", "2i", 0.1695, 0.0323, 0.5828], ["H", "2i", 0.2327, 0.1301, 0.0425], ["H", "2i", 0.2626, 0.4585, 0.8938], ["H", "2i", 0.3651, 0.8677, 0.6756], ["H", "2i", 0.5037, 0.6693, 0.3761], ["O", "2i", 0.2265, 0.2319, 0.4508], ["O", "2i", 0.2395, 0.4755, 0.5992], ["O", "2i", 0.3056, 0.7623, 0.3599], ["O", "2i", 0.4551, 0.1107, 0.8148], ["N", "2i", 0.1724, 0.9145, 0.654], ["S", "2i", 0.2598, 0.6637, 0.9164]], "relaxed_in": "r²SCAN+rVV10", "starting_structure": "a measured one from the Crystallography Open Database"}, "values": {"sites": {"C1": {"Vzz_1e21_V_per_m2": 3.45, "asymmetry": 0.43}, "C2": {"Vzz_1e21_V_per_m2": 2.72, "asymmetry": 0.68}, "C3": {"Vzz_1e21_V_per_m2": 3.92, "asymmetry": 0.31}, "C4": {"Vzz_1e21_V_per_m2": 3.79, "asymmetry": 0.65}, "H1": {"Vzz_1e21_V_per_m2": 2.53, "asymmetry": 0.03, "isotope": "2H", "quadrupole_coupling_size_MHz": 0.175, "highest_NQR_line_MHz": 0.132}, "H2": {"Vzz_1e21_V_per_m2": 2.72, "asymmetry": 0.05, "isotope": "2H", "quadrupole_coupling_size_MHz": 0.188, "highest_NQR_line_MHz": 0.143}, "H3": {"Vzz_1e21_V_per_m2": 2.57, "asymmetry": 0.08, "isotope": "2H", "quadrupole_coupling_size_MHz": 0.178, "highest_NQR_line_MHz": 0.137}, "H4": {"Vzz_1e21_V_per_m2": 2.72, "asymmetry": 0.03, "isotope": "2H", "quadrupole_coupling_size_MHz": 0.188, "highest_NQR_line_MHz": 0.142}, "H5": {"Vzz_1e21_V_per_m2": 2.67, "asymmetry": 0.03, "isotope": "2H", "quadrupole_coupling_size_MHz": 0.185, "highest_NQR_line_MHz": 0.14}, "H6": {"Vzz_1e21_V_per_m2": 2.05, "asymmetry": 0.18, "isotope": "2H", "quadrupole_coupling_size_MHz": 0.142, "highest_NQR_line_MHz": 0.112}, "H7": {"Vzz_1e21_V_per_m2": 3.08, "asymmetry": 0.01, "isotope": "2H", "quadrupole_coupling_size_MHz": 0.213, "highest_NQR_line_MHz": 0.16}, "H8": {"Vzz_1e21_V_per_m2": 1.28, "asymmetry": 0.16, "isotope": "2H", "quadrupole_coupling_size_MHz": 0.088, "highest_NQR_line_MHz": 0.07}, "O1": {"Vzz_1e21_V_per_m2": -13.9, "asymmetry": 0.32, "isotope": "17O", "quadrupole_coupling_size_MHz": 8.63, "highest_NQR_line_MHz": 2.54}, "O2": {"Vzz_1e21_V_per_m2": -10.9, "asymmetry": 0.74, "isotope": "17O", "quadrupole_coupling_size_MHz": 6.72, "highest_NQR_line_MHz": 1.86}, "O3": {"Vzz_1e21_V_per_m2": 11.7, "asymmetry": 0.04, "isotope": "17O", "quadrupole_coupling_size_MHz": 7.24, "highest_NQR_line_MHz": 2.17}, "O4": {"Vzz_1e21_V_per_m2": -14.8, "asymmetry": 0.09, "isotope": "17O", "quadrupole_coupling_size_MHz": 9.19, "highest_NQR_line_MHz": 2.75}, "N": {"Vzz_1e21_V_per_m2": 2.54, "asymmetry": 0.37, "Vzz_axis": "towards a neighbouring C", "isotope": "14N", "quadrupole_coupling_size_MHz": 1.25, "highest_NQR_line_MHz": 1.06}, "S": {"Vzz_1e21_V_per_m2": -23.9, "asymmetry": 0.7, "isotope": "33S", "quadrupole_coupling_size_MHz": 40.1, "highest_NQR_line_MHz": 21.6}}}, "ground_state": {"method": "r²SCAN+rVV10", "program": "dft", "energy_above_hull_meV_per_atom": 130, "magnetic_order": "none"}, "notes_on_the_results": {"notes": ["By Löwdin's projections, N's p orbital along the axis of Vzz holds 1.26 electrons, and the two across it 1.41 each on average. These counts move charge from anions to cations, so they compare only between sites with like neighbours, and to about 0.03 electron. In our tests an imbalance of under 0.2 electron followed the gradient poorly."]}, "run_times": {"this_property": ["r²SCAN+rVV10 single point with electric field gradients (36 atoms, 140 k-points): 13 s on 16 vCPUs (AMD EPYC).", "r²SCAN+rVV10 single point (36 atoms, 140 k-points): 22 s on 16 vCPUs (AMD EPYC).", "Together these used 9.3 vCPU-minutes."]}}